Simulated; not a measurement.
{"formula": "LaAuIn5", "space_group": "P4/mmm", "property": "electric field gradients and quadrupole couplings", "method": {"name": "r²SCAN", "program": "dft", "known_error": "In our tests on 74 crystals, 83 quadrupole couplings of various elements lay typically 10% from the measured ones, and within 25% four times in five, though small ones can be far off."}, "notes": ["Spin–orbit coupling is left out, which can move the gradients at and beside Au and In. In our tests it moved some heavy elements' by next to nothing, and Bi's in Bi₂Se₃ by over half."], "caution": "Some of these results are doubtful; see the notes after them.", "structure": {"cell": {"a": 4.836, "c": 7.662}, "sites": [["La", "1a", 0, 0, 0], ["Au", "1b", 0, 0, 0.5], ["In", "1c", 0.5, 0.5, 0], ["In", "4i", 0, 0.5, 0.2975]], "relaxed_in": "r²SCAN", "starting_structure": "a calculated one from the Alexandria database"}, "values": {"sites": null}, "ground_state": {"method": "r²SCAN", "program": "dft", "energy_above_hull_meV_per_atom": 28, "magnetic_order": "none"}, "notes_on_the_results": {"notes": ["The gradients are for atoms at rest. Vzz is the tensor's principal value of largest size, in 10²¹ V/m², and η its asymmetry. C_Q is the size of eQVzz/h, for ¹⁹⁷Au, which has spin 3/2 and Q = +547 mb (Stone, IAEA, INDC(NDS)-0833, 2021). A site's number counts its element's sites in the structure's order. None is given as a value, since a gradient at Au didn't settle.", "The gradient at Au didn't settle, since its Vzz of about −0.05 changes by 0.27 on a coarser mesh of k-points.", "Vzz at other sites: La +1.42, In1 +9.01, In2 +15.7.", "At another element's site that isn't called unsure, a coarser mesh of k-points may change the gradient by up to a quarter, or by 0.04 × 10²¹ V/m² where it is small."]}, "run_times": {"this_property": ["r²SCAN single point with electric field gradients (7 atoms, 2,268 k-points, 800 eV cutoff): 72 s on 16 vCPUs (AMD EPYC).", "r²SCAN single point with electric field gradients (7 atoms, 1,210 k-points, 800 eV cutoff): 2.1 min on 4 vCPUs (AMD EPYC).", "Together these used 28 vCPU-minutes."]}}